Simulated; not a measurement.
{"formula": "Zr2TiAl", "space_group": "Fm-3m", "property": "surface energy and work function", "of": {"face": "(1 1 1)", "termination": "half a plane of Al, with Zr at 0.99 Å beneath it as cut"}, "method": {"name": "r²SCAN on a slab", "program": "dft", "known_error": "In our r²SCAN tests on four faces of Fe and Ni, work functions were 0.25 to 1.0 eV too low, and Fe's mean surface energy matched measurement; other magnets' are untested."}, "notes": ["The slab was started in the crystal's magnetic order, and no other was tried at the face.", "The surface stress is rough: in our test on one face of a metal, it went from 0.8 to 1.9 N/m with the mesh and the thickness.", "The moments are sizes, for each element's outermost atoms, however deep those lie. Each is within a sphere whose radius is about 0.4 of its atom's shortest bond, so a change in that bond at the face changes the value by that alone.", "The cut leaves half of one plane on each side, and a face that ends in a whole plane can have very different values.", "The cut breaks 19.7 Zr–Al (2.97 Å), 14.7 Ti–Al (3.43 Å), 14.7 Zr–Zr (3.43 Å) and 9.8 Zr–Ti (2.97 Å) bonds per nm², for the two new faces together.", "The slab is bare and stoichiometric. A learned potential (PET-OMat) chose its cut and starting positions, from which r²SCAN relaxed it. A reconstruction may have been missed, and no other thickness was tried.", "The remaining notes are on the crystal's structure and ground state.", "A real form can lie above another if it is made at high pressure or temperature. DFT can also misrank two forms, as r²SCAN puts rutile above anatase, and hcp Co above bcc.", "r²SCAN can give a metal moments that are too large, or that the real one lacks, and can choose the wrong order."], "caution": "The crystal's structure or ground state is in some doubt; see the notes after the results.", "structure": {"cell": {"a": 6.855}, "sites": [["Zr", "8c", 0.25, 0.25, 0.25], ["Ti", "4a", 0, 0, 0], ["Al", "4b", 0.5, 0.5, 0.5]], "relaxed_in": "r²SCAN", "starting_structure": "a calculated one from the Materials Project", "slab": {"atoms": 24, "thickness_A": 11.9, "surface_cell": {"a": 4.85, "b": 8.4, "gamma": 90.0}}}, "values": {"surface_energy_J_per_m2": 1.93, "work_function_eV": 3.79, "tensile_surface_stress_averaged_over_directions_N_per_m": 2.4, "outer_atoms_move_out_from_slab_middle_A": {"Al": -0.4}, "moment_within_spheres_of_topmost_atoms_μB": {"Ti": 1.48}, "their_moment_within_spheres_in_the_crystal_μB": {"Ti": 1.61}}, "ground_state": {"method": "r²SCAN", "program": "dft", "energy_above_hull_meV_per_atom": 69, "magnetic_order": "ferromagnetic"}, "notes_on_the_results": {"notes": ["Another cut of this face gives 1.96 J/m², as the mean of its two sides.", "Another cut of this face gives 1.94 J/m².", "The remaining notes are on the crystal's structure and ground state.", "Another structure of this formula, one from Alexandria in space group P4/mmm, lies 39 meV per atom below the crystal."]}, "run_times": {"this_property": ["The learned potential PET-OMat, first guess at the structure, which DFT may not use (4 atoms): 7 s on 4 vCPUs (Intel Xeon).", "The learned potential PET-OMat, screening and relaxations of candidate slabs, 3 runs (at most 96 atoms): from 20 s (1 face) to 72 s (8 faces) on 16 vCPUs, summing to 2.0 min.", "r²SCAN relaxation in a fixed cell, 5 runs (spin-polarised, cell with vacuum): from 34 s (12 atoms, 64 k-points, 4 steps) to 2.7 min (24 atoms, 40 k-points, 7 steps) on 16 vCPUs (Intel Xeon), summing to 8.4 min.", "r²SCAN single point, 6 runs (spin-polarised): from 36 s (12 atoms, 144 k-points, cell with vacuum) to 2.6 min (24 atoms, 84 k-points, cell with vacuum) on 16 vCPUs (Intel Xeon), summing to 8.8 min.", "r²SCAN single point, 3 runs (4 atoms, spin-polarised): from 1.8 min (2,448 k-points) to 3.6 min (2,592 k-points) on 4 vCPUs (Intel Xeon), summing to 7.2 min.", "Together these used 5.6 vCPU-hours.", "These runs were for 5 cuts of its faces together."]}}